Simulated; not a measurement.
{"formula": "Tl2AgPSe4", "space_group": "I-4", "property": "orbital make-up of the electronic states", "method": {"name": "r²SCAN+rVV10, with Löwdin's projections of the states", "program": "our DFT code", "known_error": "In our tests on 61 crystals, our DFT code and VASP agreed within 0.05 eV on a centre and 1 point on a share nine times in ten, but another choice of orbitals often changes a share by 10 to 60% of itself, and typically moves a centre by 0.1 eV, or by 0.3 for an early metal's d and 0.7 for a metal's p."}, "notes": ["Our DFT code projects the states on free atoms' orbitals, made orthogonal by Löwdin's method, and our own script averages over energy, so counts and shares are approximate.", "A shell's centre is the mean energy of the middle 80% of its filled states, over all its element's atoms, and its marks are the means around their 10% and 90% points. Its count includes its share of the bonds, so a formally empty shell has one too.", "The shares of the highest filled and the lowest empty state are means over any states that are degenerate with them. Those within 0.3 eV can differ, since a flatter band nearby can outweigh that state.", "The rest of the states lies in shells that aren't named, such as most elements' outer s, or in no orbital, as between the atoms. Most metals' empty p shells aren't projected on, so their neighbours' counts and shares take in part of that weight.", "These states are calculated without spin–orbit coupling, which would split Se 4p and Tl 6p.", "The remaining notes are on the crystal's structure and ground state.", "r²SCAN+rVV10 puts Cu's and Ag's filled d levels too high, so such a compound's gap is typically 0.6 to 1.1 eV too narrow, and can close."], "values": {"filled_shells": {"Tl 6s": {"electrons_per_atom": 1.9, "centre_eV": -4.79, "lower_mark_eV": -6.2, "upper_mark_eV": -1.2}, "Tl 6p": {"electrons_per_atom": 1.0, "centre_eV": null, "lower_mark_eV": null, "upper_mark_eV": -1.3}, "Ag 4d": {"electrons_per_atom": 9.8, "centre_eV": -3.84, "lower_mark_eV": -4.9, "upper_mark_eV": -2.3}, "P 3p": {"electrons_per_atom": 3.0, "centre_eV": null, "lower_mark_eV": null, "upper_mark_eV": -3.4}, "Se 4p": {"electrons_per_atom": 4.5, "centre_eV": -2.87, "lower_mark_eV": -6.3, "upper_mark_eV": -0.8}}, "shares_within_0.3_eV_of_the_valence_band_top_percent": {"Se 4p": 70, "Ag 4d": 12, "Tl 6s": 9, "Tl 6p": 3, "P 3p": 1, "the rest": 5}, "shares_within_0.3_eV_of_the_conduction_band_bottom_percent": {"Se 4p": 44, "Tl 6p": 22, "P 3p": 2, "Ag 4d": 1, "Tl 6s": 1, "the rest": 30}, "shares_of_the_highest_filled_state_percent": {"Se 4p": 74, "Ag 4d": 15, "Tl 6s": 6, "Tl 6p": 1, "the rest": 4}, "shares_of_the_lowest_empty_state_percent": {"Se 4p": 47, "Tl 6p": 19, "the rest": 33}}, "structure": {"cell": {"a": 7.602, "c": 7.704}, "sites": [["Tl", "2a", 0, 0, 0], ["Tl", "2c", 0, 0.5, 0.25], ["Ag", "2b", 0, 0, 0.5], ["P", "2d", 0, 0.5, 0.75], ["Se", "8g", 0.1463, 0.2973, 0.5989]], "relaxed_in": "r²SCAN+rVV10", "starting_structure": "a calculated one from the Alexandria database"}, "ground_state": {"method": "r²SCAN+rVV10", "program": "our DFT code", "energy_above_hull_meV_per_atom": 44, "magnetic_order": "none"}, "notes_on_the_results": {"notes": ["Part of Tl 6p lies far down, among the s bands, which pull its lower mark down to −13.6 eV, and can pull its centre too, which comes out at −4.21 eV, so neither is given as a value.", "Part of P 3p lies far down, among the s bands, which pull its lower mark down to −13.5 eV, and can pull its centre too, which comes out at −6.90 eV, so neither is given as a value.", "Energies are from the valence-band top, and states are counted down to −12 eV, or −17 for Tl 6s, Tl 6p, P 3p and Se 4p. A shell may have gaps between its marks, so its centre is a mean and needn't be a level. Weight in a distant band can pull a mark far out, and the centre too."]}, "run_times": {"this_property": ["Our DFT code, r²SCAN+rVV10 single point with density of states (8 atoms, 5×5×5 k-mesh, 11×11×11 k-mesh for the density of states): 47 s on 16 vCPUs (Intel Xeon)."]}}